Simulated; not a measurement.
{"formula": "Li2Cu2Br5", "space_group": "P-1", "property": "magnetic ground state among collinear orders", "method": {"name": "r²SCAN+rVV10", "program": "dft", "known_error": "On insulators without a U in our tests, it told rightly whether a magnet has a net moment or is an antiferromagnet in 124 of 135, missed measured ordered moments by 0.4 μB on average, and gave an order to 9 of 22 that really have none. Its competing phases and elements may have used any of our builds. Put on one zero, their energies agreed within 0.13 meV per atom in nine of ten, but about one magnetic run in fifty ended in another state."}, "notes": ["The moments are spins alone, and a site's is that within a sphere whose radius is about 0.4 of its atom's shortest bond.", "A label such as Br1 counts that element's sites, in the structure's order.", "r²SCAN binds monovalent Cu in halides too weakly against divalent Cu and the metal, by 0.3 to 0.5 eV for each Cu atom in our tests against measurement. So it makes the real CuCl, CuBr and CuI unstable, and halides with less Cu too stable."], "caution": "Some of these results are doubtful; see the notes after them.", "values": {"magnetic_order": "antiferromagnetic", "kind_of_order_is_decided_in_this_method": true, "net_moment_μB_per_formula_unit": 0.0, "site_moments_μB": {"Cu": [0.29, -0.29], "Br1": [0.09, -0.09], "Br3": [0.04, -0.04]}, "list_of_orders": [{"order": "the ground state's order (spins opposed in all of the Cu–Cu pairs at 3.90 Å, all at 4.56 Å, none at 5.09 Å, none at 5.59 Å and all at 5.61 Å)", "energy_meV_per_magnetic_atom": -4.7}, {"order": "spins opposed in all of the Cu–Cu pairs at 3.90 Å, all at 4.56 Å, none at 5.09 Å, none at 5.59 Å and half at 5.61 Å", "energy_meV_per_magnetic_atom": -4.6}, {"order": "spins opposed in all of the Cu–Cu pairs at 3.90 Å, none at 4.56 Å, none at 5.09 Å, all at 5.59 Å and all at 5.61 Å", "energy_meV_per_magnetic_atom": -3.9}, {"order": "spins opposed in all of the Cu–Cu pairs at 3.90 Å, none at 4.56 Å, none at 5.09 Å, all at 5.59 Å and half at 5.61 Å", "energy_meV_per_magnetic_atom": -3.6}, {"order": "parallel spins", "energy_meV_per_magnetic_atom": 0}, {"order": "spins opposed in none of the Cu–Cu pairs at 3.90 Å, none at 4.56 Å, all at 5.09 Å, none at 5.59 Å and all at 5.61 Å", "energy_meV_per_magnetic_atom": 34}]}, "structure": {"cell": {"a": 3.905, "b": 6.661, "c": 9.451, "alpha": 65.96, "beta": 99.67, "gamma": 86.35}, "sites": [["Li", "2i", 0.0591, 0.9574, 0.745], ["Cu", "2i", 0.2982, 0.6369, 0.2284], ["Br", "1a", 0, 0, 0], ["Br", "2i", 0.1797, 0.5565, 0.8039], ["Br", "2i", 0.5235, 0.8079, 0.3949]], "relaxed_in": "r²SCAN+rVV10", "starting_structure": "a calculated one from the Alexandria database"}, "ground_state": {"method": "r²SCAN+rVV10", "program": "dft", "energy_above_hull_meV_per_atom": 71}, "notes_on_the_results": {"notes": ["By their coarse meshes of k-points, the list's energies can be several meV off.", "The crystal's relaxation moved far from the starting structure.", "Spins are opposed in all of the Cu–Cu pairs at 3.90 Å and in all at 4.63 Å. The spins form alternating (1 −1 1) layers, 2.6 Å apart. The pairs that Br bridges at over 140° are Cu–Br–Cu at 5.06 Å (180°), all parallel.", "This is the lowest state found from 23 collinear starts. The list's distances and energies, per Cu, are from rougher runs with fewer k-points, on the structure relaxed from parallel spins. With the two compared states relaxed and with the full k-points, this state lies 5.1 meV per Cu below parallel spins. The list leaves out further states, from +0.2 up.", "By our own fit to the orders' energies, the couplings compete. So a non-collinear order, which this search leaves out, may be lower.", "In r²SCAN+rVV10, a gap as narrow as this crystal's is often half the real one, or less."]}}